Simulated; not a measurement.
{"film": "amorphous InGaZnO₄ of low density (5.24 g/cm³)", "defect": "an oxygen vacancy", "method": "Plane-wave PAW DFT in VASP 6.6.1, with the potentials In_d, Ga_d_GW, Zn, O and H, at 450 eV, in a periodic amorphous cell of about 72 metal atoms, made self-consistent at the one k-point (¼, ¼, ¼). Each run begins with a rough one in PBEsol, which in a charged cell gives a BRMIX warning, as it starts from neutral atoms. Every run is a single point at a structure that r²SCAN relaxed in our DFT code, in a cell that a learned potential had quenched. A defect's structure is a minimum from a search about one site. It needn't be the lowest there, nor its charge the stable one. The cell has one defect for about 100 O, and a uniform background cancels any charge. Its O are matched to the perfect film's by the least movement, which also names any vacant site, and a distance from the defect is from the nearest of that site and its H. r²SCAN and LAK are meta-GGAs, and HSE06 is a screened hybrid. A quadrupole coupling, as NMR sees it, is C_Q = eQV_zz/h, where V_zz is the largest principal value in size of the electric field gradient at the nucleus, with the atoms at rest and no spin. η is that tensor's asymmetry, from 0 to 1, and near 1 the sign of C_Q means little. Q is 2.85783 for ²H, −25.58 for ¹⁷O, 772 for ¹¹⁵In, 107 for ⁷¹Ga and 122 for ⁶⁷Zn, in mb (Pyykkö, Mol. Phys. 116, 1328, 2018), the last good to 8%. The cores are frozen, so their polarisation is left out. The atoms described are any H, any hydroxyl's O, the nearest metal to any H on metal and, where electrons are trapped, the nearby metal or pair of metals whose spheres gain most s electrons in r²SCAN. Beside an H, those must also match the metals that hold the electrons in our DFT code. If that leaves no O or no metal, the most changed one is added, which is that within 4 Å whose 1s level the defect moves most, up or down. In, Ga and Zn count as bonded to O within 2.65, 2.35 and 2.5 Å, and to H within 2.45, 2.2 and 2.25, and H to O within 1.3. Sites with no such form, which can be most of them, give no value. Two sites that lead to one form count once, and a quantity is over those that have it in all its methods.", "film's_making": "The film is modelled by 8 cubic, periodic and stoichiometric cells of 168 atoms, with no surface and no hydrogen of their own. A learned potential cooled each from a melt, at 10 K/ps from 1,900 to 700 K, in a swollen box that it then released, which left it less dense, with wider voids. r²SCAN relaxed the cells to zero pressure, though a cube keeps a shear stress of about 1 GPa, and aged them: it put a vacancy (neutral, and +2) or a proton at each O, or a hydride beside each metal atom, relaxed, undid that and relaxed again, and kept any form that was over 0.04 eV lower with no O–O or metal–metal bond. A wider search can still find lower ones. A sputtered or ALD film isn't made so, and its structure may differ.", "known_errors": "Against PySCF's r²SCAN with all electrons in 11 small molecules, the gradients at In, Ga and Zn were on average 10 to 12% too small with the usual potentials, and 2 to 4% with semicore ones, which free the next s and p shells. With either they were about 4% too small at O, and 3% too large at H. In four cells of amorphous InGaZnO₄, semicore potentials raised In's by 10%, Ga's by 9% and Zn's by 4%. No value here is corrected for that. In five defects' cells with the usual potentials, a cutoff of 600 eV or four k-points moved an element's in r²SCAN by under 1% on average. No larger cell was tried, and no second code has repeated a film.", "lab_check": "Against seven measured couplings of Zn, Ga and O in crystalline oxides and hydroxides, r²SCAN's median miss was 20%, which misses our bar of 15%, LAK's 20% and HSE06's 18%. r²SCAN's were 20 to 26% too small at three Ga, 43% at the one Zn, and up to 17% too large at three O. With semicore potentials, which we tried afterwards, its median miss was 18%. We found none at In or H, or in a film.", "summary_of": "Quadrupole couplings", "density_g/cm³": 5.24, "cells": 8, "the size of ¹¹⁵In's C_Q at a metal with a share of the trapped electrons at charge 0, in MHz": {"values": 19, "how_many_of_those_are_of_a_form_that": {"lies over another that a wider search found at its site": 1, "leaves a lasting rearrangement of the film": 2}, "mean": {"r²SCAN": 329, "LAK": 331, "HSE06": 349}, "standard_deviation": {"r²SCAN": 82, "LAK": 81, "HSE06": 88}, "most": {"r²SCAN": 515, "LAK": 511, "HSE06": 551}, "mean_by_the_atom's_neighbours,_or_for_a_hydroxyl's_H_by_its_O's": {"3 O (9 values)": {"r²SCAN": 360, "LAK": 360, "HSE06": 381}, "4 O (9 values)": {"r²SCAN": 278, "LAK": 283, "HSE06": 295}}}, "the size of ¹¹⁵In's C_Q at the most changed metal within 4 Å at charge +2, in MHz": {"values": 6, "how_many_of_those_are_of_a_form_that": {"leaves a lasting rearrangement of the film": 3, "lies over another that a wider search found at its site": 1, "relaxes to another structure in HSE06": 1}, "mean": {"r²SCAN": 369, "LAK": 362, "HSE06": 392}, "standard_deviation": {"r²SCAN": 150, "LAK": 146, "HSE06": 158}, "least": {"r²SCAN": 263, "LAK": 259, "HSE06": 282}, "most": {"r²SCAN": 665, "LAK": 650, "HSE06": 703}}, "the size of ¹⁷O's C_Q at the most changed O within 4 Å at charge +2, in MHz": {"values": 35, "how_many_of_those_are_of_a_form_that": {"leaves a lasting rearrangement of the film": 20, "lies over another that a wider search found at its site": 4, "relaxes to another structure in HSE06": 2}, "mean": {"r²SCAN": 4.47, "LAK": 4.2, "HSE06": 4.64}, "standard_deviation": {"r²SCAN": 1.49, "LAK": 1.36, "HSE06": 1.53}, "least": {"r²SCAN": 1.9, "LAK": 1.81, "HSE06": 1.95}, "most": {"r²SCAN": 7.07, "LAK": 6.61, "HSE06": 7.33}, "mean_by_the_atom's_neighbours,_or_for_a_hydroxyl's_H_by_its_O's": {"GaZn2 (3 values)": {"r²SCAN": 5.6, "LAK": 5.24, "HSE06": 5.71}, "In2Ga (3 values)": {"r²SCAN": 5.12, "LAK": 4.73, "HSE06": 5.38}, "In2GaZn (3 values)": {"r²SCAN": 2.82, "LAK": 2.73, "HSE06": 2.9}, "In2Zn (4 values)": {"r²SCAN": 4.71, "LAK": 4.46, "HSE06": 4.9}, "In2Zn2 (3 values)": {"r²SCAN": 2.7, "LAK": 2.61, "HSE06": 2.81}, "InGaZn (5 values)": {"r²SCAN": 5.91, "LAK": 5.51, "HSE06": 6.1}}}, "the size of ¹⁷O's C_Q at the most changed O within 4 Å at charge 0, in MHz": {"values": 33, "how_many_of_those_are_of_a_form_that": {"lies over another that a wider search found at its site": 1, "leaves a lasting rearrangement of the film": 3, "relaxes to another structure in HSE06": 1}, "mean": {"r²SCAN": 4.11, "LAK": 3.82, "HSE06": 4.27}, "standard_deviation": {"r²SCAN": 1.5, "LAK": 1.38, "HSE06": 1.56}, "least": {"r²SCAN": 1.1, "LAK": 1.13, "HSE06": 1.13}, "most": {"r²SCAN": 6.16, "LAK": 5.73, "HSE06": 6.33}, "mean_by_the_atom's_neighbours,_or_for_a_hydroxyl's_H_by_its_O's": {"GaZn2 (4 values)": {"r²SCAN": 5.43, "LAK": 5.03, "HSE06": 5.57}, "GaZn3 (3 values)": {"r²SCAN": 2.39, "LAK": 2.23, "HSE06": 2.48}, "InGa2 (5 values)": {"r²SCAN": 4.92, "LAK": 4.57, "HSE06": 5.14}, "InGaZn (8 values)": {"r²SCAN": 4.58, "LAK": 4.21, "HSE06": 4.79}}}, "the size of ⁶⁷Zn's C_Q at a metal with a share of the trapped electrons at charge 0, in MHz": {"values": 14, "how_many_of_those_are_of_a_form_that": {"leaves a lasting rearrangement of the film": 2, "relaxes to another structure in HSE06": 1}, "mean": {"r²SCAN": 31.7, "LAK": 32.3, "HSE06": 32.7}, "standard_deviation": {"r²SCAN": 11.8, "LAK": 12.0, "HSE06": 12.0}, "least": {"r²SCAN": 6.6, "LAK": 6.6, "HSE06": 6.7}, "mean_by_the_atom's_neighbours,_or_for_a_hydroxyl's_H_by_its_O's": {"2 O (6 values)": {"r²SCAN": 41.5, "LAK": 42.2, "HSE06": 42.5}, "3 O (8 values)": {"r²SCAN": 24.3, "LAK": 25.0, "HSE06": 25.4}}}, "the size of ⁶⁷Zn's C_Q at the most changed metal within 4 Å at charge +2, in MHz": {"values": 21, "how_many_of_those_are_of_a_form_that": {"leaves a lasting rearrangement of the film": 13, "lies over another that a wider search found at its site": 2, "relaxes to another structure in HSE06": 1}, "mean": {"r²SCAN": 41.0, "LAK": 41.6, "HSE06": 41.9}, "standard_deviation": {"r²SCAN": 14.2, "LAK": 14.4, "HSE06": 14.3}, "least": {"r²SCAN": 13.3, "LAK": 13.6, "HSE06": 13.7}, "most": {"r²SCAN": 57.5, "LAK": 58.5, "HSE06": 58.3}, "mean_by_the_atom's_neighbours,_or_for_a_hydroxyl's_H_by_its_O's": {"3 O (12 values)": {"r²SCAN": 51.2, "LAK": 51.9, "HSE06": 52.2}, "4 O (9 values)": {"r²SCAN": 27.4, "LAK": 27.8, "HSE06": 28.3}}}, "the size of ⁷¹Ga's C_Q at a metal with a share of the trapped electrons at charge 0, in MHz": {"values": 26, "how_many_of_those_are_of_a_form_that": {"leaves a lasting rearrangement of the film": 2, "relaxes to another structure in HSE06": 1}, "mean": {"r²SCAN": 20.3, "LAK": 21.2, "HSE06": 21.3}, "standard_deviation": {"r²SCAN": 7.3, "LAK": 7.4, "HSE06": 7.6}, "least": {"r²SCAN": 9.5, "LAK": 9.8, "HSE06": 9.9}, "most": {"r²SCAN": 36.5, "LAK": 37.8, "HSE06": 37.9}}, "the size of ⁷¹Ga's C_Q at the most changed metal within 4 Å at charge +2, in MHz": {"values": 8, "how_many_of_those_are_of_a_form_that": {"leaves a lasting rearrangement of the film": 4, "lies over another that a wider search found at its site": 1}, "mean": {"r²SCAN": 32.2, "LAK": 32.2, "HSE06": 33.4}, "standard_deviation": {"r²SCAN": 19.8, "LAK": 19.7, "HSE06": 20.7}, "least": {"r²SCAN": 6.5, "LAK": 6.6, "HSE06": 6.9}, "most": {"r²SCAN": 61.9, "LAK": 61.9, "HSE06": 64.6}}}